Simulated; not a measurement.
{"formula": "Ni3GaB", "space_group": "P6_3/mmc", "property": "Bader charges", "method": {"name": "r²SCAN, with Bader's analysis of the density", "program": "our DFT code", "known_error": "In our tests on over 100 crystals, our DFT code's and VASP's mean charges of an element differed by 0.01 e in the median, and by about 0.3 e at most, in perchlorates, where our DFT code's match a calculation with all the electrons."}, "notes": ["A Bader charge is not an oxidation state: in a salt it's usually smaller, and in an alloy it also counts how the atoms share the space.", "Our own script averages the atoms' charges, and gives any maximum of the density on a bond between two like atoms of a non-metal or metalloid to those atoms.", "Electrons between the atoms, as in an electride, count as an atom's unless the density has a maximum there."], "structure": {"cell": {"a": 5.487, "c": 3.974}, "sites": [["Ni", "6h", 0.8185, 0.637, 0.25], ["Ga", "2c", "1/3", "2/3", 0.25], ["B", "2a", 0, 0, 0]], "relaxed_in": "r²SCAN", "starting_structure": "a calculated one from the Alexandria database"}, "values": {"mean_charges_e": {"Ni": -0.08, "Ga": 0.38, "B": -0.14}, "mean_basin_volumes_Å3": {"Ni": 11.0, "Ga": 12.3, "B": 6.5}}, "ground_state": {"method": "r²SCAN", "program": "our DFT code", "energy_above_hull_meV_per_atom": 82, "magnetic_order": "none"}, "run_times": {"this_property": ["Our DFT code, r²SCAN single point with Bader charges (10 atoms, 1,053 k-points): 34 s on 4 vCPUs (AMD EPYC)."]}}